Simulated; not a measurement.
{"formula": "KCuZrF7", "space_group": "Cmcm", "property": "band gap and magnetic moments under pressure", "method": {"name": "r²SCAN, from cells of slightly less and more volume with the shape and atoms relaxed, at 0 K", "program": "dft", "known_error": "In our tests of r²SCAN on nine mostly stiff crystals without moments, the gap's dE/d ln V was on average 1.0 eV from the measured one and its dE/dP 7 meV per GPa, though a soft crystal's error per GPa can be many times that, and those tests say nothing of a magnet's slopes."}, "notes": ["The remaining notes are on the crystal's structure and ground state.", "r²SCAN can choose the wrong magnetic order, or give one to a crystal that really has none."], "caution": "The crystal's structure or ground state is in some doubt; see the notes after the results.", "structure": {"cell": {"a": 8.335, "b": 12.734, "c": 10.064}, "sites": [["K", "8g", 0.2389, 0.1002, 0.25], ["Cu", "8f", 0, 0.1345, 0.5711], ["Zr", "8f", 0, 0.3656, 0.0686], ["F", "4a", 0, 0, 0], ["F", "4c", 0, 0.9204, 0.25], ["F", "8f", 0, 0.2041, 0.1098], ["F", "8f", 0, 0.2774, 0.6157], ["F", "8f", 0, 0.4747, 0.614], ["F", "8g", 0.1405, 0.3632, 0.25], ["F", "16h", 0.231, 0.3734, 0.0129]], "relaxed_in": "r²SCAN", "starting_structure": "a measured one from the Crystallography Open Database"}, "values": {"gap_slope_with_pressure_meV_per_GPa": -37.9, "gap_slope_with_log_volume_eV": 2.09, "least_direct_gap_slope_with_log_volume_eV": 2.07, "log_moment_slope_with_log_volume": 0.18, "hydrostatic_bulk_modulus_GPa": 55.1}, "ground_state": {"method": "r²SCAN", "program": "dft", "energy_above_hull_meV_per_atom": 5, "band_gap_eV": 1.6, "magnetic_order": "antiferromagnetic"}, "notes_on_the_results": {"notes": ["With 2% less and more volume (steps of 0.02 in ln V), and the shape and atoms relaxed, in the same magnetic order, the pressure changes by +1.20 and −1.00 GPa, which is a bulk modulus of 55.1 GPa. Each 1% of volume changes a by 0.57%, b by 0.18% and c by 0.25%.", "The r²SCAN gap changes by −40 meV when squeezed and by +43 meV when stretched, so dE/d ln V is 2.09 eV and dE/dP is −37.9 meV per GPa.", "The least direct gap changes by −40 meV when squeezed and by +43 meV when stretched, so its dE/d ln V is 2.07 eV and its dE/dP is −37.7 meV per GPa.", "The integral of the spin density's size, which is 0.10 μB per atom, changes by −0.38% when squeezed and by +0.33% when stretched, so d ln m/d ln V is 0.18.", "The remaining notes are on the crystal's structure and ground state.", "Without a U, the gap in r²SCAN of a compound with moments on an open d shell can be several times too narrow."]}, "run_times": {"this_property": ["r²SCAN relaxation in a fixed cell, 6 runs (40 atoms, 96 k-points, spin-polarised): from 82 s (4 steps) to 5.2 min (6 steps) on 16 vCPUs, summing to 22 min.", "r²SCAN single point with band energies, 3 runs (40 atoms, 96 k-points, bands at 48 k-points, spin-polarised): 2.6 to 4.6 min each on 16 vCPUs (Intel Xeon), summing to 9.9 min.", "Together these used 8.4 vCPU-hours."]}}